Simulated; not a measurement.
{"formula": "Hf5Mn4Rh", "space_group": "P4/mmm", "property": "magnetic moments under pressure", "method": {"name": "r²SCAN, from cells of slightly less and more volume with the shape and atoms relaxed, at 0 K", "program": "dft", "known_error": "In our tests of r²SCAN on three strongly magnetic metals, the net moment's fall with pressure was within 12% of the measured one in two of them, but three times too small in YFe₂, and in 29 crystals whose d ln m/d ln V was 1 or more, another meta-GGA found no magnetic order in half, and typically differed by a factor of two in the rest."}, "notes": ["The values leave out spin–orbit coupling.", "The remaining notes are on the crystal's structure and ground state.", "r²SCAN can give a metal moments that are too large, or that the real one lacks, and can choose the wrong order.", "r²SCAN's large moments on Mn made several metals' volumes over 5% too large in our tests."], "structure": {"cell": {"a": 3.192, "c": 16.241}, "sites": [["Hf", "1a", 0, 0, 0], ["Hf", "2g", 0, 0, 0.2099], ["Hf", "2g", 0, 0, 0.3969], ["Mn", "2h", 0.5, 0.5, 0.1027], ["Mn", "2h", 0.5, 0.5, 0.3035], ["Rh", "1d", 0.5, 0.5, 0.5]], "relaxed_in": "r²SCAN", "starting_structure": "a calculated one from the Alexandria database"}, "values": {"log_moment_slope_with_log_volume": 1.61, "hydrostatic_bulk_modulus_GPa": 128}, "ground_state": {"method": "r²SCAN", "program": "dft", "energy_above_hull_meV_per_atom": 88, "magnetic_order": "antiferromagnetic"}, "notes_on_the_results": {"notes": ["With 2% less and more volume (steps of 0.02 in ln V), and the shape and atoms relaxed, in the same magnetic order, the pressure changes by +2.70 and −2.44 GPa, which is a bulk modulus of 128 GPa. Each 1% of volume changes a by 0.29% and c by 0.43%.", "The integral of the spin density's size, which is 0.76 μB per atom, changes by −3.36% when squeezed and by +3.09% when stretched, so d ln m/d ln V is 1.61."]}, "run_times": {"this_property": ["r²SCAN relaxation in a fixed cell, 7 runs (10 atoms, 512 k-points, spin-polarised): from 45 s (1 step) to 2.0 min (4 steps) on 16 vCPUs (Intel Xeon), summing to 10 min."]}}